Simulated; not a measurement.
{"formula": "C17H14N4S", "space_group": "P2_1", "property": "relaxed structure and formation energy", "method": {"name": "r²SCAN+rVV10", "program": "dft", "known_error": "On molecular and organic crystals with hydrogen in our tests, none with a Hubbard U, it put 14 formation energies 0.1 eV per atom below their measured enthalpies, and made volumes 5% too small, on average. Its competing phases and elements may have used any of our builds. Put on one zero, their energies agreed within 0.13 meV per atom in nine of ten, but about one magnetic run in fifty ended in another state."}, "notes": ["The hull is built from a list of measured and predicted phases of these elements, in the same method. Most of those were relaxed by a learned potential and then loosely by DFT, which in a few left the potential's cell as it was.", "The formation energy leaves out zero-point energy, which matters with so much hydrogen, and in our tests those of compounds rich in N–H bonds lay 0.06 to 0.19 eV per atom below their measured enthalpies.", "The cohesive energy is relative to free atoms, and not to free molecules.", "An organic compound can lie far above the hull and still keep, since its bonds change only over high barriers.", "The groups are judged by their atoms' distances, and leave out bonds to metals.", "A label such as C1 counts that element's sites, in the structure's order.", "The formation energy is relative to graphite, H₂ molecules, N₂ molecules and orthorhombic S₈.", "Our list of phases has no other structure of this formula, so none was compared.", "In a crystal of molecules, the gap in r²SCAN+rVV10 was typically 35 to 45% narrower than by G₀W₀ in our tests."], "values": {"formation_energy_eV_per_atom": 0.029, "energy_above_hull_meV_per_atom": 225, "cohesive_energy_eV_per_atom": 5.14, "band_gap_eV": 2.16, "gap_is_direct": true, "least_direct_gap_eV": 2.16, "density_g_per_cm3": 1.43, "volume_Å3_per_atom": 9.9, "magnetic_order": "none", "covalent_groups_of_non_metals_per_formula_unit": {"C17H14N4S": 1}, "dimensions_of_bonding": 0, "is_polar": true, "nearest_neighbours_Å": {"H–N": 1.01, "C–H": 1.08, "C–N": 1.29, "C–C": 1.37, "C–S": 1.68}, "neighbours": {"C1, C2, C3, C4, C5, C6, C9, C11, C15 and C17": "1 H at 1.08 to 1.09 Å and 2 C at 1.37 to 1.41 Å (C–C–C 118 to 121°)", "C7 and C16": "1 H at 1.09 Å, 1 N at 1.29 to 1.33 Å and 1 C at 1.39 to 1.45 Å (N–C–C 122 to 123°)", "C8 and C10": "3 C at 1.41 to 1.43 Å", "C12 and C14": "1 N at 1.35 to 1.43 Å and 2 C at 1.37 to 1.45 Å", "C13": "2 N at 1.34 and 1.36 Å (116° apart) and 1 S at 1.68 Å", "H1, H2, H3, H4, H5, H6, H7, H8, H9, H11, H13 and H14": "1 C at 1.08 to 1.09 Å", "H10": "1 N at 1.04 Å, facing 1 N at 1.91 Å (N–H···N 176°)", "H12": "1 N at 1.01 Å, with 1 N to the side at 2.22 Å (N–H···N 104°)", "N1": "2 C at 1.33 and 1.35 Å (119° apart)", "N2": "1 H at 1.01 Å and 2 C at 1.34 and 1.43 Å (C–N–C 124°)", "N3": "1 H at 1.04 Å, 1 N at 1.35 Å and 1 C at 1.36 Å (N–N–C 122°)", "N4": "1 C at 1.29 Å and 1 N at 1.35 Å (C–N–N 114°)", "S": "1 C at 1.68 Å"}, "lowest_mixture_of_other_formulas": [{"formula": "C", "share_of_atoms": 0.472}, {"formula": "(NH4)2S", "space_group": "Fm-3m", "share_of_atoms": 0.306, "formation_energy_eV_per_atom": -0.377, "structure_is_from": "OQMD"}, {"formula": "NH3", "space_group": "P2_13", "share_of_atoms": 0.222, "formation_energy_eV_per_atom": -0.365, "structure_is_from": "the Materials Project"}], "energy_above_that_mixture_meV_per_atom": 225}, "structure": {"cell": {"a": 9.52, "b": 6.189, "c": 12.757, "beta": 108.46}, "sites": [["C", "2a", 0.0014, 0, 0.1598], ["C", "2a", 0.0416, 0.3383, 0.922], ["C", "2a", 0.0834, 0.6824, 0.8481], ["C", "2a", 0.0991, -0.0125, 0.5849], ["C", "2a", 0.1082, 0.1687, 0.6513], ["C", "2a", 0.1663, 0.3638, 0.0119], ["C", "2a", 0.1952, -0.0267, 0.5227], ["C", "2a", 0.2133, 0.7126, 0.9389], ["C", "2a", 0.2124, 0.3265, 0.6541], ["C", "2a", 0.2543, 0.5513, 0.0237], ["C", "2a", 0.3009, 0.9004, 0.949], ["C", "2a", 0.3075, 0.2965, 0.5912], ["C", "2a", 0.3706, 0.3957, 0.281], ["C", "2a", 0.3816, 0.5895, 0.1165], ["C", "2a", 0.4226, 0.9317, 0.0403], ["C", "2a", 0.4273, 0.443, 0.5935], ["C", "2a", 0.4628, 0.7751, 0.1243], ["H", "2a", 0.0252, 0.6935, 0.0866], ["H", "2a", 0.0182, 0.8617, 0.5805], ["H", "2a", 0.0345, 0.1869, 0.7004], ["H", "2a", 0.0492, 0.8088, 0.7863], ["H", "2a", 0.1028, 0.9795, 0.2284], ["H", "2a", 0.1972, 0.2399, 0.075], ["H", "2a", 0.1917, 0.8356, 0.469], ["H", "2a", 0.2214, 0.4705, 0.7043], ["H", "2a", 0.2684, 1.0219, 0.8844], ["H", "2a", 0.3738, 0.185, 0.4074], ["H", "2a", 0.4406, 0.299, 0.8045], ["H", "2a", 0.5116, 0.3245, 0.1971], ["H", "2a", 0.4884, 0.0771, 0.0482], ["H", "2a", 0.4903, 0.4068, 0.5377], ["N", "2a", 0.2968, 0.1231, 0.5252], ["N", "2a", 0.4308, 0.4289, 0.2002], ["N", "2a", 0.4224, 0.2223, 0.3474], ["N", "2a", 0.4625, 0.6037, 0.6609], ["S", "2a", 0.2404, 0.5526, 0.3047]], "relaxed_in": "r²SCAN+rVV10", "before_relaxation": {"source": "a measured one from the Crystallography Open Database", "space_group": "P2_1", "cell": {"a": 9.533, "b": 6.427, "c": 13.057, "beta": 108.29}, "sites": [["C", "2a", 0.0021, 0, 0.1614], ["C", "2a", 0.0367, 0.3422, 0.916], ["C", "2a", 0.0827, 0.6727, 0.8494], ["C", "2a", 0.1056, 0.0157, 0.5854], ["C", "2a", 0.115, 0.1843, 0.6519], ["C", "2a", 0.1584, 0.359, 0.005], ["C", "2a", 0.2014, 0.0069, 0.5241], ["C", "2a", 0.2113, 0.698, 0.9396], ["C", "2a", 0.218, 0.337, 0.6571], ["C", "2a", 0.2483, 0.5401, 0.02], ["C", "2a", 0.3005, 0.8777, 0.9533], ["C", "2a", 0.3122, 0.3142, 0.5946], ["C", "2a", 0.3666, 0.3943, 0.2774], ["C", "2a", 0.3735, 0.5716, 0.1124], ["C", "2a", 0.4204, 0.9016, 0.0433], ["C", "2a", 0.4303, 0.462, 0.5965], ["C", "2a", 0.4559, 0.7485, 0.1228], ["H", "2a", 0.0215, 0.7233, 0.0933], ["H", "2a", 0.0372, 0.9104, 0.5814], ["H", "2a", 0.0518, 0.1952, 0.6933], ["H", "2a", 0.0563, 0.7759, 0.7969], ["H", "2a", 0.0867, 0.9864, 0.2206], ["H", "2a", 0.1824, 0.2525, 0.0558], ["H", "2a", 0.1945, 0.894, 0.4782], ["H", "2a", 0.2249, 0.4527, 0.7011], ["H", "2a", 0.2775, 0.9807, 0.9006], ["H", "2a", 0.389, 0.2173, 0.396], ["H", "2a", 0.4629, 0.2673, 0.8159], ["H", "2a", 0.474, 0.3113, 0.192], ["H", "2a", 0.4785, 0.0205, 0.0514], ["H", "2a", 0.4794, 0.4485, 0.5455], ["N", "2a", 0.3026, 0.152, 0.528], ["N", "2a", 0.4185, 0.4133, 0.1929], ["N", "2a", 0.4199, 0.2331, 0.3447], ["N", "2a", 0.4678, 0.6088, 0.6658], ["S", "2a", 0.2439, 0.5551, 0.3027]]}}, "measured": ["Measured at 298 K: a = 9.533 Å, b = 6.427 Å, c = 13.057 Å and β = 108.29° (Basu et al., RSC Advances, 2013; COD 7238992). The relaxed volume is 6.1% smaller. In the measured cell, the relaxed fractional coordinates put every atom but H within 0.22 Å of its measured place, and every H within 0.39 Å. A measured place of H is often rough, above all where it was found with X-rays, which hardly see H and put it too near the atom that it is bonded to."], "notes_on_the_results": {"notes": ["DFT reaches this structure both by itself and after a learned potential has taken the relaxation's first steps. No distortion of lower symmetry was looked for, except any that an order of spins or orbitals brings, so the crystal may be unstable against one.", "Its volume ends 6% smaller than in the measured structure from which it began. The calculation leaves out thermal and zero-point expansion.", "The strongest bonds, judged by their lengths, form separate C₁₇H₁₄N₄S groups, and the shortest contact between those is H–N at 1.91 Å. Between atoms other than H it is N–N at 2.94 Å.", "No moments survive from a start with parallel spins.", "The band gap is direct, at the zone-boundary point k = (0, 0, 0.5). Here k is in the reciprocal axes of the conventional cell."]}, "run_times": {"relaxation_and_ground_state": ["The learned potential PET-MAD, first guess at the structure, which DFT may not use (72 atoms): 68 s on 4 vCPUs (AMD EPYC).", "r²SCAN+rVV10 single point, 2 runs (72 atoms, 12 k-points, spin-polarised): 33 to 39 s each on 16 vCPUs (Intel Xeon).", "r²SCAN+rVV10 relaxation, 3 runs (72 atoms): from 25 s (12 k-points, 12 steps) to 88 s (12 k-points, 14 steps) on 16 vCPUs, summing to 2.9 min.", "r²SCAN+rVV10 single point with band energies, 2 runs (72 atoms, 18 k-points): 20 s (bands at 13 k-points) and 23 s (bands at 45 k-points) on 16 vCPUs.", "Together these used 81 vCPU-minutes."]}}